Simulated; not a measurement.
{"material": "amorphous Al₅₂Nb₂₅Ta₂₃ oxide", "family": "amorphous high-κ oxides", "design": {"base": "Al", "second": "Nb", "second_percent": 25, "third": "Ta", "third_percent": 23, "fourth": null, "fourth_percent": 0, "nitrogen": 0}, "nominal_atomic_percent": {"Al": 17.45, "Nb": 8.39, "O": 66.44, "Ta": 7.72}, "method": "One cell of this glass, which learned potentials quenched from the melt and DFT then relaxed. One cell's values scatter about the glass's. Springs kept the hot anions from pairing. So fast a quench leaves more disorder than a real glass has, and the composition may really crystallise or unmix. VASP then calculated the cells in r²SCAN+rVV10 at one k-point, without spin. A cell counts as relaxed if no force is over 0.15 eV/Å. A learned potential proposes how the ions follow a strain or a field, and directions in which it slides are pinned. That can leave one cell's modulus a fifth too high. The moduli are Voigt's averages, an upper bound. Neighbours are counted within 1.32 times the cation's usual distance to its three nearest anions, and their means are over the cations. The mean bond length averages each kind of bond's median. The formation energy is from the elements' crystals and molecules, whose runs had their own cutoff and k-meshes, with no correction. The electrons' responses are plain r²SCAN's. The spectrum is of independent electrons on a finer mesh, with the empty bands raised by HSE06's shift. Tauc's line is fitted where α is 30,000 to 200,000 per cm, and no gap is given where it ends well below the cells' lowest transitions. The index is at 633 nm, from ε∞ in a finite field, with that spectrum's dispersion.", "check_against_measurements": {"summary": "Against measurements on dense films and bulk glasses of oxides and oxynitrides, this method's mean error, and its root-mean-square error in a change, were: density 1% low and 5% (45 cases); Young's modulus 18% low and 21% (29 cases); index 1% high and 3% (34 cases); dielectric constant κ 3% low and 37% (76 cases); Tauc gap 13% low and 23% (31 cases, and 1 with no value). Over amorphous materials of all sorts, they were 1% high and 2% for 50 bond lengths, and 1% high and 13% for 53 coordination numbers. No formation energy or thermal conductivity was compared.", "properties": {"density": {"bar": "met", "least_change_taken_as_resolved": "12%"}, "Young's modulus": {"bar": "missed, with an error in a change of 21% (23% among films), against a bar of 11% and 64% for predicting no change", "least_change_taken_as_resolved": "26%"}, "refractive index": {"bar": "missed, with an error in a change of 4.1% among films, against a bar of 3.5% and 19% for predicting no change", "least_change_taken_as_resolved": "7%"}, "dielectric constant κ": {"bar": "missed, with an error in a change of 37% (45% among films), against a bar of 15% and 90% for predicting no change", "least_change_taken_as_resolved": "57%"}, "Tauc gap": {"bar": "missed, with an error in a change of 23%, against a bar of 9% and 39% for predicting no change", "least_change_taken_as_resolved": "26%"}, "mean bond length": {"bar": "missed, with an error in a change of 2.7% among films, against a bar of 2% and 22% for predicting no change", "least_change_taken_as_resolved": "4%"}, "mean coordination number": {"bar": "missed, with an error in a change of 13% (15% among films), against a bar of 10% and 69% for predicting no change", "least_change_taken_as_resolved": "17%"}}}, "atoms_in_the_cell": {"Al": 18, "Nb": 8, "O": 67, "Ta": 8}, "density_g_per_cm3": 4.957, "youngs_modulus_gpa": 99.123, "mean_coordination": 5.147, "mean_bond_length_angstrom": 1.901, "formation_energy_ev_per_atom": -3.063, "static_dielectric_constant": 14.423, "refractive_index": 1.941, "tauc_gap_ev": 4.343, "bulk_modulus_gpa": 78.309, "shear_modulus_gpa": 38.449, "electronic_dielectric_constant": 3.635, "hse06_gap_between_levels_at_gamma_ev": 4.534, "failures": [], "structure_from_the_learned_potential": {"cubic_cell_side_angstrom": 10.795, "positions_angstrom": {"Al": [[10.236, 4.402, 5.203], [9.505, 4.627, 0.131], [7.391, 0.333, 6.634], [1.176, 10.342, 0.531], [6.239, 7.875, 0.214], [4.892, 1.613, 7.558], [10.532, 9.988, 6.972], [10.182, 1.684, 6.65], [4.999, 7.764, 3.975], [9.069, 3.76, 2.704], [7.559, 2.873, 4.792], [4.831, 6.093, 9.49], [0.515, 5.53, 8.896], [2.41, 5.509, 4.406], [4.645, 3.33, 3.197], [10.272, 7.493, 4.441], [2.016, 6.644, 0.345], [7.82, 0.709, 3.284]], "Nb": [[2.335, 8.434, 8.805], [5.721, 8.239, 7.369], [5.421, 4.818, 6.242], [2.335, 3.761, 6.948], [3.905, 2.422, 10.463], [3.437, 0.692, 4.947], [4.824, 10.443, 1.846], [9.119, 7.176, 7.118]], "O": [[9.228, 2.361, 8.746], [9.843, 8.579, 5.931], [6.43, 2.546, 10.27], [4.689, 0.434, 6.278], [7.959, 2.435, 3.035], [2.326, 2.812, 0.778], [3.325, 6.878, 9.97], [2.529, 2.018, 5.729], [4.667, 4.313, 10.06], [9.255, 2.9, 5.695], [4.93, 2.945, 1.39], [1.248, 4.517, 5.469], [7.907, 4.453, 10.098], [9.424, 8.509, 8.558], [7.33, 7.058, 6.965], [8.809, 7.082, 3.502], [6.547, 0.055, 2.316], [0.955, 1.868, 3.096], [2.168, 7.883, 1.532], [4.125, 9.286, 3.253], [0.382, 0.67, 8.032], [9.427, 0.146, 3.037], [4.96, 5.992, 7.679], [7.879, 8.393, 0.302], [1.472, 5.262, 1.213], [9.776, 6.335, 0.312], [1.718, 10.3, 2.206], [4.324, 1.218, 9.129], [3.445, 6.966, 3.881], [5.298, 8.374, 5.572], [1.975, 5.274, 7.988], [0.123, 0.445, 5.499], [3.883, 8.704, 7.852], [9.055, 0.268, 7.004], [2.325, 2.736, 9.001], [1.143, 6.817, 4.082], [0.577, 1.079, 10.716], [2.247, 9.72, 10.058], [4.242, 1.483, 3.449], [9.733, 5.842, 8.243], [5.878, 7.645, 9.272], [5.854, 6.12, 0.316], [0.222, 8.909, 3.579], [5.098, 9.106, 0.653], [10.576, 9.279, 0.483], [5.773, 4.705, 2.592], [1.106, 8.923, 7.532], [6.198, 7.497, 2.716], [9.891, 6.103, 5.66], [6.667, 1.608, 7.664], [4.322, 3.258, 7.253], [8.018, 4.915, 1.706], [0.059, 4.1, 9.798], [5.75, 3.316, 4.825], [10.594, 4.264, 3.473], [2.883, 4.104, 3.248], [3.564, 4.928, 5.68], [6.029, 6.012, 4.858], [2.206, 10.064, 4.648], [10.108, 3.413, 1.283], [0.522, 3.009, 7.25], [6.978, 4.155, 7.299], [6.725, 9.734, 7.442], [7.332, 0.989, 4.993], [0.916, 7.099, 9.73], [8.177, 4.542, 4.277], [3.863, 0.765, 0.742]], "Ta": [[9.553, 8.044, 10.434], [0.5, 2.157, 9.231], [2.127, 8.421, 3.282], [7.522, 3.042, 8.772], [0.375, 0.155, 3.628], [6.228, 4.27, 0.705], [1.271, 3.6, 2.092], [7.298, 6.032, 3.282]]}}, "structure_relaxed_by_dft": {"cubic_cell_side_angstrom": 10.789, "positions_angstrom": {"Al": [[10.189, 4.356, 5.207], [9.492, 4.652, 0.133], [7.386, 0.34, 6.605], [1.189, 10.301, 0.499], [6.255, 7.858, 0.187], [4.884, 1.621, 7.536], [10.368, 9.848, 7.355], [10.198, 1.635, 6.583], [5.005, 7.72, 3.982], [9.064, 3.753, 2.687], [7.554, 2.859, 4.787], [4.85, 6.068, 9.465], [0.51, 5.593, 8.933], [2.397, 5.484, 4.422], [4.638, 3.32, 3.196], [10.289, 7.517, 4.49], [2.059, 6.633, 0.376], [7.805, 0.703, 3.246]], "Nb": [[2.383, 8.407, 8.817], [5.714, 8.267, 7.363], [5.421, 4.804, 6.268], [2.313, 3.772, 6.956], [3.87, 2.428, 10.454], [3.398, 0.711, 4.945], [4.783, 10.424, 1.847], [9.097, 7.196, 7.11]], "O": [[9.207, 2.305, 8.826], [9.854, 8.578, 5.966], [6.475, 2.516, 10.327], [4.669, 0.44, 6.261], [7.957, 2.432, 3.025], [2.29, 2.857, 0.656], [3.342, 6.841, 9.958], [2.532, 2.062, 5.743], [4.725, 4.285, 9.988], [9.185, 2.896, 5.752], [4.877, 2.991, 1.367], [1.219, 4.477, 5.465], [7.899, 4.475, 10.082], [9.448, 8.702, 8.487], [7.317, 7.057, 6.957], [8.808, 7.067, 3.624], [6.491, 0.09, 2.302], [1.018, 1.823, 2.897], [2.213, 7.847, 1.567], [4.121, 9.253, 3.272], [0.353, 0.641, 7.998], [9.388, 0.115, 2.908], [4.925, 6.016, 7.649], [7.927, 8.274, 0.187], [1.503, 5.247, 1.203], [9.844, 6.32, 0.46], [1.759, 10.248, 2.164], [4.314, 1.234, 9.103], [3.443, 6.933, 3.899], [5.328, 8.367, 5.557], [1.896, 5.34, 7.934], [0.122, 0.723, 5.26], [3.904, 8.746, 7.832], [9.066, 0.245, 6.917], [2.311, 2.774, 8.899], [1.141, 6.817, 4.161], [0.609, 1.041, 10.649], [2.31, 9.687, 10.074], [4.226, 1.485, 3.445], [9.668, 6.175, 8.585], [5.885, 7.61, 9.251], [5.826, 6.11, 0.335], [0.216, 8.897, 3.566], [5.125, 9.091, 0.661], [10.588, 9.231, 0.397], [5.808, 4.672, 2.605], [1.107, 8.863, 7.59], [6.211, 7.487, 2.714], [9.891, 6.041, 5.798], [6.665, 1.619, 7.635], [4.334, 3.276, 7.248], [8.021, 4.912, 1.703], [0.016, 4.127, 9.738], [5.756, 3.314, 4.829], [10.594, 4.214, 3.474], [2.875, 4.086, 3.247], [3.542, 4.919, 5.697], [6.015, 6.01, 4.842], [2.175, 10.068, 4.642], [10.097, 3.411, 1.255], [0.476, 2.988, 7.245], [6.949, 4.172, 7.342], [6.736, 9.753, 7.455], [7.322, 0.971, 4.956], [0.95, 7.125, 9.789], [8.211, 4.527, 4.28], [3.852, 0.783, 0.74]], "Ta": [[9.626, 7.938, 10.345], [0.481, 2.171, 9.197], [2.142, 8.409, 3.308], [7.512, 3.005, 8.802], [0.34, 0.146, 3.536], [6.24, 4.27, 0.705], [1.257, 3.582, 2.082], [7.298, 6.027, 3.302]]}}, "run_times": ["melt and quench on the learned potential PET-MAD-S 1.6 (with VASP's single points, to correct its pressure), 6 runs (101 to 102 atoms): 6,308 to 7,668 s each on 4 vCPUs (AMD EPYC).", "r²SCAN+rVV10 relaxation in VASP, 6 runs (101 to 102 atoms): 296 to 1,251 s each on 16 vCPUs (AMD EPYC, Intel Xeon).", "r²SCAN response to a field in VASP, 4 runs (101 to 102 atoms): 1,608 to 3,224 s each on 16 vCPUs (AMD EPYC).", "r²SCAN+rVV10 force constants in VASP, 4 runs (101 to 102 atoms): 556 to 885 s each on 16 vCPUs (AMD EPYC).", "r²SCAN+rVV10 elastic constants in VASP, 6 runs (101 to 102 atoms): 670 to 1,829 s each on 16 vCPUs (AMD EPYC, Intel Xeon).", "HSE06 levels in VASP, 4 runs (101 to 102 atoms): 201 to 316 s each on 16 vCPUs (AMD EPYC).", "r²SCAN optical spectrum in VASP, 4 runs (101 to 102 atoms): 441 to 820 s each on 16 vCPUs (AMD EPYC, Intel Xeon)."]}